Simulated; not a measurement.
{"formula": "Hf2GeSi", "space_group": "P2_1/m", "property": "band gap", "method": {"name": "HSE06, without phonons or spin–orbit coupling, but for the values that name the coupling", "program": "dft", "known_error": "In our tests HSE06 closed several narrow gaps, of up to 0.3 eV, and an optical one of 0.75 eV. A zero can also be false where the real crystal has a lower symmetry."}, "caution": "The crystal's structure or ground state is in some doubt; see the notes after the results.", "structure": {"cell": {"a": 5.272, "b": 3.829, "c": 6.947, "beta": 90.26}, "sites": [["Hf", "2e", 0.1253, 0.25, 0.1675], ["Hf", "2e", 0.3658, 0.25, 0.686], ["Ge", "2e", 0.8421, 0.25, 0.5494], ["Si", "2e", 0.6368, 0.25, 0.042]], "relaxed_in": "r²SCAN", "starting_structure": "a guess, made by putting other elements into another crystal's structure, and relaxing or resizing it with learned potentials"}, "values": {"band_gap_eV": 0.0, "band_gap_with_spin_orbit_eV": 0.0}, "ground_state": {"method": "r²SCAN", "program": "dft", "energy_above_hull_meV_per_atom": 0, "band_gap_eV": 0.0, "band_gap_with_spin_orbit_eV": 0.0, "magnetic_order": "none"}, "notes_on_the_results": {"notes": ["The valence and conduction bands overlap, by at least 0.59 eV.", "When HSE06 is made self-consistent with spin–orbit coupling, any gap is still under 0.05 eV.", "The remaining notes are on the crystal's structure and ground state.", "Learned potentials relaxed some other structures of this formula and put them higher, and DFT didn't calculate them, so one may still be lower."]}, "run_times": {"this_property": ["HSE06 single point with band energies (8 atoms, 96 k-points, bands at 12 k-points): 21 s on 16 vCPUs (AMD EPYC).", "HSE06+SOC single point with band energies (8 atoms, 96 k-points, bands at 4 k-points): 2.6 min on 32 vCPUs (AMD EPYC).", "Together these used 90 vCPU-minutes."]}}